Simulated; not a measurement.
{"subject": "Segregation of Mo in place of Co to the coincidence interface of Si-terminated CoSi2(111) with N-terminated WC-type TaN(0001)", "series": ["Guests in place of Co at the coincidence interface of Si-terminated CoSi2(111) with N-terminated WC-type TaN(0001), in which the guest changes", "Mo in place of Co at the interfaces of CoSi2 (fluorite), in which the other material or the faces that meet changes"], "method": "Plane-wave PAW r²SCAN, at a cutoff of 510 eV, with no spin–orbit coupling, zero-point energy or entropy. The periodic cell has 189 sites and one guest for every 0.86 nm² of the interface, 9.9 Å from its images. Its size is fixed, and its second interface, whose atoms are held, is 15.2 Å away across the CoSi2. The learned potential PET-MAD proposed forms at the interface from 51 starts. r²SCAN relaxed 6 of those forms, mostly the likeliest to be lowest. The perfect crystal, in a cell of 96 sites, was searched likewise. Throughout, the perfect crystal included, the guest replaces one Co atom. It may prefer another sort of site, which isn't compared here. A guest beside a vacancy wasn't tried, and a large one may lie lower there. Nor was it tried on the sites of the TaN or inside that, where it may lie lower. Relaxations ran to 0.015 eV/Å, looser than the program's default, on 4 k-points with a Gaussian smearing of 0.25 eV. Each energy is a single point on 28 k-points, at a smearing of 0.15 eV, with a search for lower electronic states, extrapolated to no smearing. In those the program solves a few k-points and interpolates to the rest, which isn't its default, and the search's trials take a coarser mesh. The other cells' meshes are about as dense. The other methods are such single points on r²SCAN's lowest structures, scaled to their own volume of CoSi2: PBEsol (480 eV, lengths × 0.9993) and RPBE (480 eV, lengths × 1.0144). Neighbours are an element's atoms up to 1.25 times as far as its nearest. A segregation energy is a form's energy less that of the guest's lowest form in the perfect crystal, so a negative one means that the interface binds it. Whether the guest would dissolve or precipitate isn't tested.", "known_errors": "In our tests on 6 cases at interfaces, twice the area moved the lowest segregation energy by 0.04 eV on average (8% of the mean size, and at most 0.11 eV), and the change in the work of separation by 0.07 eV on average (8% of the mean size, and at most 0.18 eV). Harder searches on other potentials found a form over 0.05 eV lower, in the bulk or at the interface, in none of 20 random cases, and on the faces in 4 of 20. None of those tests had a compound wire or SiO2. ", "lab_check": "Too few measurements could be compared to pass or fail our segregation energies at interfaces. Against the only one, a loosely measured enthalpy at Al's interface with Al₂O₃, r²SCAN bound the guest too weakly, by 57% of the measured size.", "clean_interface": {"method": "r²SCAN", "surface_cells_of_wire_and_partner": [7, 12], "angle_between_their_shortest_lattice_vectors_deg": 10.9, "wire_strain_percent": 0, "partner_principal_strains_percent": [-2.2, -2.2], "wire_thickness_A": 15.2, "partner_thickness_A": 9.9, "wire_atoms_in_a_full_layer": 21, "wire_atoms_added_at_the_interface": 0, "wires_outer_layers": [{"atoms": 21, "spacing_from_the_partners_first_layer_A": 2.14}], "pairs_across_the_interface": {"Co-N": {"shortest_A": 2.03, "within_2.36_A": {"pairs_per_nm2": 7.0, "mean_A": 2.12}}, "Co-Ta": {"shortest_A": 3.08, "within_3.55_A": {"pairs_per_nm2": 3.5, "mean_A": 3.29}}, "Si-N": {"shortest_A": 1.7, "within_2.18_A": {"pairs_per_nm2": 14.0, "mean_A": 1.8}}, "Si-Ta": {"shortest_A": 2.53, "within_3.37_A": {"pairs_per_nm2": 12.8, "mean_A": 3.0}}}, "a_layer_of_the_wire": "It has 3 planes, over which its values are means. The outermost plane is 1.38 Å from the partner's first layer.", "work_of_parting_one_layer_within_the_wire_J_m2": 3.07, "found_by": "learned potentials' searches over translations and the number of the wire's formula units, with the lowest forms relaxed in r²SCAN. The orientation and termination were chosen, and the interface was kept sharp."}, "in_the_perfect_crystal": [{"form": "off its site, with one Co site left empty 2.5 Å away", "r²SCAN": {"site_without_the_guest": {"neighbours": "8 Si at a mean 2.30 Å", "Voronoi_volume_A3": 10.6}, "guest_off_that_site_A": 2.53, "guest_to_neighbours_A": {"Si": [2.39, 2.4, 2.4, 2.4, 2.52, 2.52, 2.52, 2.52], "Co": [2.69, 2.69, 2.69, 2.69, 2.72]}, "guest_Voronoi_volume_A3": 11.4, "largest_move_of_the_host_A": 0.19, "guest_Bader_charge_e": 0.11}}], "at_the_interface": [{"form": "in place of Co, 0.7 Å from the plane", "such_places_per_nm2": 1.17, "r²SCAN": {"site_without_the_guest": {"neighbours": "2 N at a mean 2.29 Å and 7 Si at a mean 2.40 Å", "Voronoi_volume_A3": 10.8}, "guest_off_that_site_A": 0.82, "guest_to_neighbours_A": {"N": [2.07, 2.23, 2.25], "Si": [2.45, 2.54, 2.57, 2.6, 2.62, 2.79, 2.98]}, "guest_Voronoi_volume_A3": 11.5, "largest_move_of_the_host_A": 0.75, "guest_Bader_charge_e": 0.82, "segregation_energy_eV": -2.2}}, {"form": "in place of Co, 1.0 Å from the plane", "such_places_per_nm2": 1.17, "r²SCAN": {"site_without_the_guest": {"neighbours": "2 N at a mean 2.17 Å and 6 Si at a mean 2.40 Å", "Voronoi_volume_A3": 10.7}, "guest_off_that_site_A": 0.43, "guest_to_neighbours_A": {"N": [2.06, 2.11], "Si": [2.51, 2.52, 2.52, 2.53, 2.69, 2.85, 2.87]}, "guest_Voronoi_volume_A3": 11.8, "largest_move_of_the_host_A": 0.54, "guest_Bader_charge_e": 0.75, "segregation_energy_eV": -2.14}}, {"form": "off its site, 2.7 Å from the plane, with one Co site left empty 2.2 Å away", "such_places_per_nm2": 1.17, "r²SCAN": {"site_without_the_guest": {"neighbours": "7 Si at a mean 2.28 Å and 4 Co at a mean 3.48 Å", "Voronoi_volume_A3": 11.5}, "guest_off_that_site_A": 2.17, "guest_to_neighbours_A": {"Si": [2.37, 2.39, 2.43, 2.45, 2.49, 2.51, 2.56, 2.69], "Co": [2.74, 2.75, 2.76, 2.79, 2.8]}, "guest_Voronoi_volume_A3": 11.9, "largest_move_of_the_host_A": 0.29, "guest_Bader_charge_e": 0.09, "segregation_energy_eV": -1.92}}, {"form": "off its site, 2.8 Å from the plane, with one Co site (the roomiest) left empty 2.3 Å away", "such_places_per_nm2": 1.17, "r²SCAN": {"site_without_the_guest": {"neighbours": "7 Si at a mean 2.28 Å", "Voronoi_volume_A3": 11.6}, "guest_off_that_site_A": 2.34, "guest_to_neighbours_A": {"Si": [2.35, 2.43, 2.49, 2.51, 2.51, 2.51, 2.53, 2.6], "Co": [2.59, 2.69, 2.71, 2.76, 2.76]}, "guest_Voronoi_volume_A3": 12.0, "largest_move_of_the_host_A": 0.99, "guest_Bader_charge_e": 0.22, "segregation_energy_eV": -1.18}}, {"form": "off its site, 2.7 Å from the plane, with one Co site (the tightest) left empty 2.4 Å away", "such_places_per_nm2": 1.17, "r²SCAN": {"site_without_the_guest": {"neighbours": "1 N at a mean 2.03 Å and 7 Si at a mean 2.30 Å", "Voronoi_volume_A3": 10.2}, "guest_off_that_site_A": 2.39, "guest_to_neighbours_A": {"Si": [2.32, 2.37, 2.46, 2.46, 2.48, 2.49, 2.6, 2.66], "Co": [2.71, 2.73, 2.76, 2.85, 2.86]}, "guest_Voronoi_volume_A3": 11.9, "largest_move_of_the_host_A": 0.58, "guest_Bader_charge_e": 0.05, "segregation_energy_eV": -1.17}}, {"form": "off its site, 2.8 Å from the plane, with one Co site left empty 2.4 Å away", "such_places_per_nm2": 1.17, "r²SCAN": {"site_without_the_guest": {"neighbours": "1 N at a mean 2.19 Å and 7 Si at a mean 2.32 Å", "Voronoi_volume_A3": 10.8}, "guest_off_that_site_A": 2.42, "guest_to_neighbours_A": {"Si": [2.35, 2.44, 2.44, 2.45, 2.48, 2.51, 2.57, 2.6], "Co": [2.61, 2.69, 2.75, 2.78, 2.79]}, "guest_Voronoi_volume_A3": 11.8, "largest_move_of_the_host_A": 0.7, "guest_Bader_charge_e": 0.14, "segregation_energy_eV": -0.72}}], "lowest_form": {"segregation_energy_eV": {"r²SCAN": -2.2, "PBEsol": -2.07, "RPBE": -2.11}, "agreement": "The methods agree on the sign. In r²SCAN, PBEsol and RPBE the interface binds the guest. They span 0.13 eV, or 6% of the largest."}, "cohesion": {"method": "The cell is parted between its two materials by 13 Å of vacuum, with a dipole correction, and relaxed. The change in the work of separation is the guest's energy on the faces less that in its lowest form at the interface (Rice and Wang's measure), so a positive one strengthens it and a negative one embrittles it. This is ideal brittle parting, with no plasticity, and it matters only as far as the guest gathers there. r²SCAN relaxed 4 of the potential's forms on the faces. The two materials stay joined at the cell's second interface.", "lab_check": "This sort missed its lab check, of the sign of a guest's effect on adhesion. With the guest in the lowest form that counted on either face, r²SCAN (in some cases r²SCAN+rVV10) had the right sign in 12 of 13 cases where it lowers a measured adhesion, and in 6 of 11 where it raises one (3 of 11 before we found values on oxides' faces unsound, and stopped counting them). With the guest kept on the wire's face those were 9 of 13 and 9 of 11. Most of the measurements are loose, and a bare face can be far more reactive than a real one.", "doubts": ["Some of these results are doubtful; see the notes after them."], "with_the_guest_on_the_face_of_the_wire": {"form": "in place of Co, 0.2 Å beneath the outermost plane of the face of CoSi2", "r²SCAN": {"site_without_the_guest": {"neighbours": "7 Si at a mean 2.29 Å"}, "guest_off_that_site_A": 0.68, "guest_to_neighbours_A": {"Si": [2.37, 2.42, 2.42, 2.53, 2.65, 2.65, 2.67], "Co": [3.21, 3.22, 3.93, 3.97]}, "largest_move_of_the_host_A": 0.52, "guest_Bader_charge_e": 0.08, "change_in_work_function_eV": -0.25, "segregation_energy_eV": -0.76}, "change_in_work_of_separation_eV_per_guest": {"r²SCAN": 1.44, "PBEsol": 1.56, "RPBE": 1.57}, "at_this_coverage": {"r²SCAN": {"J_m2": 0.27, "percent_of_the_clean_work": 8.6}}, "agreement": "The methods agree on the sign. In r²SCAN, PBEsol and RPBE it raises the work of this parting, which isn't the easiest. They span 0.13 eV, or 8% of the largest."}, "with_the_guest_on_the_face_of_the_other_material": {"form": "1.0 Å beyond the outermost plane of the face of TaN, with one Co site left empty on the other face", "r²SCAN": {"site_without_the_guest": {"neighbours": "7 Si at a mean 2.28 Å"}, "guest_to_neighbours_A": {"N": [1.86, 1.86, 1.87]}, "largest_move_of_the_host_A": 0.19, "guest_Bader_charge_e": 1.67, "change_in_work_function_eV": -1.58, "segregation_energy_eV": -2.06}, "change_in_work_of_separation_eV_per_guest": {"r²SCAN": 0.14, "PBEsol": 0.18, "RPBE": 0.52}, "at_this_coverage": {"r²SCAN": {"J_m2": 0.03, "percent_of_the_clean_work": 0.8}}, "agreement": "The methods agree on the sign. In r²SCAN, PBEsol and RPBE it raises the work of separation of the interface. They span 0.38 eV, or 73% of the largest."}, "notes_on_the_results": {"doubts": ["The clean CoSi2 parts more easily within itself, so this isn't where the joint would break, and its own atoms may also gain by staying on the other face.", "So its faces are metastable, and the value of a guest that disturbs them is unsure by up to about 1.6 eV."]}}, "structure": {"about": "The lowest form at the interface, relaxed in r²SCAN, in Å, from the guest outwards. The interface is normal to z.", "cell": [[9.396, 3.255, 0.0], [-7.517, 6.51, 0.0], [-0.775, 0.227, 25.058]], "atoms": "Mo 0.00 0.00 0.00; N -1.07 0.98 1.48; N -0.13 -1.68 1.45; N 1.75 0.30 1.39; Si -2.26 -0.95 -0.10; Si 2.36 -0.92 0.16; Si 0.35 -2.04 -1.52; Si -1.63 1.20 -1.62; Si 0.45 2.57 -0.19; Si 2.15 1.07 -1.43; Si 0.35 0.24 -2.95; Ta -1.37 -0.66 2.73; Ta 0.52 1.47 2.71; Ta 1.41 -1.25 2.76; N -2.93 -1.17 1.46; N 0.80 3.09 1.41; Co -1.49 -3.18 -0.62; N 2.65 -2.25 1.28; Co -1.72 3.34 -0.72; Co 2.31 -3.07 -0.82; Co -3.69 -0.04 -1.48; Si -3.59 1.89 -0.28; Ta -2.30 2.09 2.64; Co 4.12 0.08 -0.70; Co 2.17 3.33 -1.44; Co 0.39 -1.85 -3.81; Ta -0.47 -3.37 2.62; Ta 3.34 0.93 2.65; N -3.85 1.53 1.38; Co -1.36 1.41 -3.91; Si -3.42 -2.30 -1.56; N -1.06 0.96 4.18; N -1.96 3.77 1.26; Si -1.47 -2.96 -3.03; N -0.15 -1.77 4.19; N 1.75 0.40 4.18; Co 2.23 1.44 -3.70; N -2.11 -3.89 1.26; N 4.61 -0.17 1.27; Si 0.19 4.55 -1.59; Si -3.29 0.44 -3.53; Si 4.11 -1.97 -1.66; Si 2.29 -2.93 -3.14; Si -1.51 3.53 -3.09; Si -1.43 -0.79 -4.66; Ta -4.21 -0.10 2.67; Ta -0.42 4.22 2.67; Ta -3.27 -2.81 2.69; Si 4.11 0.28 -3.06; Si 2.28 -0.73 -4.61; N 0.80 3.11 4.15; N -2.96 -1.20 4.17; Ta 4.24 -1.77 2.65; Co -3.39 -1.81 -3.76; Si 0.42 2.53 -4.73; N 2.68 -2.32 4.15; Si -5.49 -0.84 -0.32; Si 2.34 3.69 -3.54; Ta -1.40 -0.68 5.61; Ta 0.49 1.49 5.61; Si -5.38 1.39 -1.83; N -3.89 1.51 4.12; N -2.01 3.67 4.13; Ta 1.42 -1.22 5.61; N -5.73 -0.68 1.37; Si 5.85 -1.15 0.36; Co 4.18 -1.83 -3.90; N -2.02 -3.92 4.14; Si 0.38 -3.94 -4.72; N 4.56 -0.12 4.14; Si -3.26 2.57 -4.76; Ta -5.16 2.60 2.63; Ta -2.34 2.04 5.56; Si 0.46 -1.80 -6.16; Ta -0.46 -3.40 5.56; Si -1.38 1.48 -6.23; Ta 3.30 0.96 5.59; Si 2.33 1.45 -6.13; Co -5.18 1.48 -4.10; Ta -0.46 4.21 5.57; Ta -4.22 -0.13 5.59; Ta -3.28 -2.84 5.59; Si -5.23 -0.79 -4.71; Co -1.42 -0.72 -6.92; N -5.77 -0.68 4.14; N -1.09 0.93 7.01; N -6.75 2.02 1.37; Ta 4.24 -1.76 5.55; Si -3.30 -1.80 -6.15; N -0.14 -1.77 7.03; N 1.73 0.39 7.04; Co 2.34 -0.70 -6.90; Si -7.11 2.09 -0.30; Co 0.51 2.57 -7.00; Ta -7.02 0.40 2.65; Si 6.04 -0.71 -4.66; Si 0.47 0.37 -7.67; N 0.77 3.11 7.03; Si 4.24 -1.79 -6.21; N -2.97 -1.21 7.04; N 2.67 -2.32 6.99; Ta -5.16 2.57 5.55; Co 0.47 -3.97 -6.99; N -2.03 3.66 6.97; N -6.73 2.04 4.11; Co -3.23 2.56 -7.03; N -3.92 1.50 6.99; Si -5.13 1.48 -6.34; N -2.04 -3.94 7.01; Si -1.39 -2.87 -7.73; N 4.56 -0.11 7.00; Si -3.26 0.38 -7.77; Si 2.37 -2.87 -7.72; Ta 0.45 1.44 8.52; Ta -1.40 -0.71 8.52; Co -5.17 -0.73 -6.98; Si -1.36 3.67 -7.79; Ta 1.43 -1.27 8.52; Si 4.24 0.36 -7.70; Si 2.38 3.64 -7.82; Ta -2.35 2.00 8.41; Co 7.88 -1.82 -3.86; Ta -7.04 0.40 5.58; Ta -0.47 -3.40 8.44; N -5.79 -0.66 7.04; Ta 3.29 0.95 8.51; Co 6.12 -0.69 -6.95; Si -1.37 -0.68 -9.22; Ta -0.51 4.19 8.50; Ta -4.23 -0.09 8.53; Si 2.42 -0.73 -9.18; Ta -3.25 -2.82 8.52; Ta 4.24 -1.74 8.40; Si 0.51 2.63 -9.28; N -6.74 2.02 7.00; N 1.74 0.37 9.77; Co 0.50 0.40 -9.94; N -1.21 0.92 9.87; N -0.13 -1.85 9.89; Si 0.55 -3.96 -9.27; Si -3.19 2.60 -9.31; Si 7.98 -1.79 -6.20; N 0.71 3.05 9.78; Ta -5.21 2.58 8.46; N -2.99 -1.17 9.92; N 2.81 -2.31 9.84; Co -1.30 -2.84 -10.02; N -2.12 3.62 9.68; Si -5.06 -0.65 -9.26; Co -3.19 0.45 -10.10; N -3.94 1.61 9.79; Co 2.41 -2.86 -10.01; N 4.59 -0.15 9.74; N -1.98 -3.95 9.85; Si 2.39 1.41 -10.43; Co -1.32 3.71 -10.13; Co 4.33 0.39 -9.99; Si 0.57 -1.72 -10.79; Si -1.30 1.54 -10.85; Ta -7.09 0.40 8.52; Co 2.46 3.66 -10.20; Si 6.21 -0.67 -9.26; Si -1.94 -0.29 11.10; Si -3.16 -1.73 -10.77; N -5.81 -0.66 9.78; Si -0.31 -3.48 10.95; Si 1.72 0.00 11.43; Si -3.50 3.09 10.66; Si 0.09 2.96 11.39; Si 4.29 -1.76 -10.83; Co -0.10 -1.43 11.87; Si -5.02 1.53 -10.90; N -6.75 2.06 9.87; Co -1.84 1.83 11.92; Si 0.66 0.48 -12.22; Si 5.22 -0.33 11.32; Co 3.33 -1.58 11.91; Si -1.19 -2.68 -12.25; Co -3.81 -1.46 12.02; Si 2.39 -2.83 -12.22; Si -3.09 0.56 -12.40; Si -5.80 -0.40 11.47; Co 2.57 1.78 -12.53; Si 4.42 0.47 -12.24; Si -1.29 3.78 -12.41; Co -5.80 1.90 11.73; Si 8.07 -1.69 -10.90; Co 7.26 -1.24 11.78; Si -6.90 0.78 -12.42"}, "run_times": ["relaxations with the learned potential PET-MAD, which propose the guest's sites, 3 runs (96 to 189 atoms): 181 to 532 s each on 16 vCPUs (AMD EPYC, Intel Xeon).", "r²SCAN relaxation, 15 runs (96 to 189 atoms): 70 to 2,852 s each on 8 vCPUs (AMD EPYC, Intel Xeon).", "r²SCAN single point, with a search for lower electronic states, in the DFT code, 2 runs (96 atoms): 469 to 477 s each on 8 vCPUs (AMD EPYC).", "PBEsol stresses of the perfect crystal, for its lattice, in the DFT code (3 atoms): 6 s on 16 vCPUs (AMD EPYC).", "PBEsol single point, with a search for lower electronic states, in the DFT code, 2 runs (96 atoms): 275 to 283 s each on 8 vCPUs (AMD EPYC, Intel Xeon).", "RPBE stresses of the perfect crystal, for its lattice, in the DFT code (3 atoms): 6 s on 16 vCPUs (AMD EPYC).", "RPBE single point, with a search for lower electronic states, in the DFT code, 2 runs (96 atoms): 225 to 440 s each on 8 vCPUs (AMD EPYC, Intel Xeon).", "r²SCAN single point, with a search for lower electronic states, in the DFT code (189 atoms): 3,521 s on 16 vCPUs (Intel Xeon).", "r²SCAN single point, with a search for lower electronic states, in the DFT code, 8 runs (189 atoms): 71 to 273 s each on one H100.", "PBEsol single point, with a search for lower electronic states, in the DFT code, 3 runs (189 atoms): 28 to 53 s each on one H100.", "PBEsol single point, with a search for lower electronic states, in the DFT code, 2 runs (189 atoms): 30 to 63 s each on one H200.", "RPBE single point, with a search for lower electronic states, in the DFT code, 3 runs (189 atoms): 30 to 147 s each on one H100.", "RPBE single point, with a search for lower electronic states, in the DFT code, 2 runs (189 atoms): 41 to 115 s each on one H200.", "r²SCAN relaxation (189 atoms): 17 s on one H200.", "r²SCAN relaxation, 8 runs (189 atoms): 18 to 36 s each on one H100.", "r²SCAN single point, with a search for lower electronic states, in the DFT code (189 atoms): 285 s on one H200."]}